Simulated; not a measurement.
{"formula": "Ra2CrNbO6", "space_group": "Fm-3m", "property": "orbital make-up of the electronic states", "method": {"name": "r²SCAN+U (U = 1 eV on Cr), with Löwdin's projections of the states", "program": "our DFT code", "known_error": "In our tests on eleven compounds of Cr to Ni, VASP's U, which acts on other orbitals than our DFT code's, gave the d states 1 to 9 points more of the valence edge, in one made the lowest empty state another band's, and moved the d states' centre up by up to 0.4 eV and the anion's p down by up to 0.6 in the five where those were compared, while another choice of orbitals often changes a share by 10 to 60% of itself."}, "notes": ["Our DFT code projects the states on free atoms' orbitals, made orthogonal by Löwdin's method, and our own script averages over energy, so counts and shares are approximate.", "A shell's centre is the mean energy of the middle 80% of its filled states, over all its element's atoms, and its marks are the means around their 10% and 90% points. Its count includes its share of the bonds, so a formally empty shell has one too.", "What a shell has below the lowest energy that is counted, as in the 2s bands of N, O and F, is left out, so its count can be short.", "Energies are from the valence-band top, and states are counted down to −12 eV. A shell may have gaps between its marks, so its centre is a mean and needn't be a level. Weight in a distant band can pull a mark far out, and the centre too.", "The U lowers the filled states of the shell that it acts on and raises the empty ones, so these figures depend on its size.", "The shares of the highest filled and the lowest empty state are means over any states that are degenerate with them. Those within 0.3 eV can differ, since a flatter band nearby can outweigh that state.", "The rest of the states lies in shells that aren't named, such as most elements' outer s, or in no orbital, as between the atoms. Most metals' empty p shells aren't projected on, so their neighbours' counts and shares take in part of that weight.", "The empty d shell of Ra is projected on for the shares, and not for the counts.", "The d shell of Ra is wide enough to take in part of the neighbours' states, so its weight in the filled states can be too high.", "The values leave out spin–orbit coupling.", "The remaining notes are on the crystal's structure and ground state.", "Nearly all the compounds of Ra from which the hull is built are copies of like elements' compounds, so a missing competing phase is likelier than usual.", "In our tests on oxides, the gap in r²SCAN with a U missed measured ones by 0.5 eV on average, and was about as often too wide as too narrow.", "r²SCAN+U can choose the wrong magnetic order, or give one to a crystal that really has none."], "caution": "The crystal's structure or ground state is in some doubt; see the notes after the results.", "structure": {"cell": {"a": 8.171}, "sites": [["Ra", "8c", 0.25, 0.25, 0.25], ["Cr", "4a", 0, 0, 0], ["Nb", "4b", 0.5, 0.5, 0.5], ["O", "24e", 0.2528, 0, 0]], "relaxed_in": "r²SCAN+U (U = 1 eV on Cr)", "starting_structure": "a guess, made by putting other elements into a known structure and scaling its cell"}, "values": {"filled_shells": {"Cr 3d": {"electrons_per_atom": 4.1, "centre_eV": -2.22, "lower_mark_eV": -4.3, "upper_mark_eV": -0.3}, "Nb 4d": {"electrons_per_atom": 2.7, "centre_eV": -3.72, "lower_mark_eV": -6.2, "upper_mark_eV": -2.2}, "O 2p": {"electrons_per_atom": 5.1, "centre_eV": -2.38, "lower_mark_eV": -4.7, "upper_mark_eV": -0.8}}, "shares_within_0.3_eV_of_the_valence_band_top_percent": {"O 2p": 52, "Cr 3d": 41, "Ra 6d": 2, "Nb 4d": 1, "the rest": 4}, "shares_within_0.3_eV_of_the_conduction_band_bottom_percent": {"Cr 3d": 55, "Nb 4d": 27, "O 2p": 9, "Ra 6d": 2, "the rest": 8}, "shares_of_the_highest_filled_state_percent": {"O 2p": 52, "Cr 3d": 44, "Ra 6d": 2, "the rest": 2}, "shares_of_the_lowest_empty_state_percent": {"Nb 4d": 53, "Cr 3d": 36, "O 2p": 6, "Ra 6d": 4, "the rest": 1}}, "ground_state": {"method": "r²SCAN+U", "program": "our DFT code", "energy_above_hull_meV_per_atom": 26, "magnetic_order": "antiferromagnetic"}, "notes_on_the_results": {"notes": ["The remaining notes are on the crystal's structure and ground state.", "The crystal lies 26 meV per atom above another structure of this formula, one built by analogy with a form of Ba₂CrNbO₆, in space group P6_3/mmc.", "In rougher runs, whose k-points may differ, another magnetic order lies only 1.4 meV per Cr above the one that is given, and has a gap in r²SCAN+U that is about 0.5 eV wider."]}, "run_times": {"this_property": ["Our DFT code, r²SCAN+U single point with density of states, 2 runs (20 atoms, 75 k-points, 700-point k-mesh for the density of states, spin-polarised): 23 to 51 s each on 16 vCPUs.", "Of these, the runs added for the analysis of the shells (methods run: r²SCAN+U) used 14 vCPU-minutes.", "Of these, the runs added for the analysis of the band edges (methods run: r²SCAN+U) used 6.1 vCPU-minutes.", "A calculation may also rest on runs that weren't added for it."]}}